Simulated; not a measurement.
{"series": "Wet etching by HF, with 4 further water molecules: Si(SiH₃)–SiH₃, with H or F on the centre", "what_changes": "the number of F groups on the centre", "about": "These values are gathered from the members' own records, and the series may have further members that aren't given here. A pair of members is compared in the methods that have both. The methods disagree on it if two put it in opposite orders, each by more than any stated margin, and it's otherwise too close to tell if one is within that margin. Signs are counted likewise. A percentage is null where the mean size is within the margin. Agreement between methods doesn't show that they're right.", "quantities": [{"quantity": "the free-energy barrier at 25 °C, in kJ/mol, as the largest rise from the separate reactants, their complex or an intermediate", "methods_and_checks": ["Each cluster is a free molecule, whose name gives the bond that breaks after a dash, or as atoms 1 and 2 of its SMILES, and one step's rate isn't a film's etch rate. The functionals' values are def2-TZVPD single points by PySCF 2.15.1, in SMD water unless another continuum is named, on B3LYP-D4's structures, which a learned potential proposed, and with B3LYP-D4's vibrations. Any CCSD(T) is Psi4 1.11's DLPNO, with MP2's correction to the basis limit and ωB97M-V's solvation. The separate reactants are the cluster alone, and the etchant with its waters, each at 1 mol/L but for water, which is pure. Every method's barrier is along the path whose top is the lowest found by ωB97M-V, though it may start from a minimum beside that path, and every method's highest free energy is on that same path, which needn't be the lowest by the other methods. These calculations missed their check against measurements. ωB97M-V's barriers are 13 kJ/mol (17%) off on average for molecules in water, and order 49 of 53 clearly different pairs rightly, but its differences are about as far off as the measured ones are large. Against films' etch rates it's 27 kJ/mol (30%) off for Si, Ge and their compounds, and 44 (54%) too low for metals' oxides. It orders only 24 of 35 clear pairs of films rightly, and wrongly makes nitride faster than silica in dilute HF, and Ge slower than Si in H₂O₂."], "members": [{"member": "SiH₂(SiH₃)–SiH₃", "note": "Direct.", "ωB97M-V": 107.2, "PBE0-D3(BJ)": 112.5, "r²SCAN-D4": 106.0, "LC-ωPBE-D3(BJ)": 120.9, "CCSD(T)": 122.0, "ωB97M-V in C-PCM": 117.6}, {"member": "Si(SiH₃)F₂–SiH₃", "note": "Associative.", "ωB97M-V": 64.0, "PBE0-D3(BJ)": 74.4, "r²SCAN-D4": 60.0, "LC-ωPBE-D3(BJ)": 83.0, "CCSD(T)": 77.4, "ωB97M-V in C-PCM": 73.7}], "agreement": {"margin": 4.0, "all methods": {"on_each_member's_sign": {"agree": 2, "disagree": 0}, "on_each_pair's_order": {"agree": 1, "disagree": 0}}, "PBE0-D3(BJ) against ωB97M-V": {"on_each_member's_sign": {"agree": 2, "disagree": 0}, "on_each_pair's_order": {"agree": 1, "disagree": 0}, "mean_difference": 7.85, "mean_absolute_difference_as_percent_of_the_mean_size": 9.2, "mean_absolute_difference_in_changes_between_members_as_percent_of_their_mean_size": 11.8}, "r²SCAN-D4 against ωB97M-V": {"on_each_member's_sign": {"agree": 2, "disagree": 0}, "on_each_pair's_order": {"agree": 1, "disagree": 0}, "mean_difference": -2.6, "mean_absolute_difference_as_percent_of_the_mean_size": 3.0, "mean_absolute_difference_in_changes_between_members_as_percent_of_their_mean_size": 6.5}, "LC-ωPBE-D3(BJ) against ωB97M-V": {"on_each_member's_sign": {"agree": 2, "disagree": 0}, "on_each_pair's_order": {"agree": 1, "disagree": 0}, "mean_difference": 16.4, "mean_absolute_difference_as_percent_of_the_mean_size": 19.1, "mean_absolute_difference_in_changes_between_members_as_percent_of_their_mean_size": 12.3}, "CCSD(T) against ωB97M-V": {"on_each_member's_sign": {"agree": 2, "disagree": 0}, "on_each_pair's_order": {"agree": 1, "disagree": 0}, "mean_difference": 14.1, "mean_absolute_difference_as_percent_of_the_mean_size": 16.5, "mean_absolute_difference_in_changes_between_members_as_percent_of_their_mean_size": 3.2}, "ωB97M-V in C-PCM against ωB97M-V": {"on_each_member's_sign": {"agree": 2, "disagree": 0}, "on_each_pair's_order": {"agree": 1, "disagree": 0}, "mean_difference": 10.0, "mean_absolute_difference_as_percent_of_the_mean_size": 11.7, "mean_absolute_difference_in_changes_between_members_as_percent_of_their_mean_size": 1.6}}}, {"quantity": "the path's highest free energy above the separate reactants at 25 °C, in kJ/mol", "methods_and_checks": ["Each cluster is a free molecule, whose name gives the bond that breaks after a dash, or as atoms 1 and 2 of its SMILES, and one step's rate isn't a film's etch rate. The functionals' values are def2-TZVPD single points by PySCF 2.15.1, in SMD water unless another continuum is named, on B3LYP-D4's structures, which a learned potential proposed, and with B3LYP-D4's vibrations. Any CCSD(T) is Psi4 1.11's DLPNO, with MP2's correction to the basis limit and ωB97M-V's solvation. The separate reactants are the cluster alone, and the etchant with its waters, each at 1 mol/L but for water, which is pure. Every method's barrier is along the path whose top is the lowest found by ωB97M-V, though it may start from a minimum beside that path, and every method's highest free energy is on that same path, which needn't be the lowest by the other methods. These calculations missed their check against measurements. ωB97M-V's barriers are 13 kJ/mol (17%) off on average for molecules in water, and order 49 of 53 clearly different pairs rightly, but its differences are about as far off as the measured ones are large. Against films' etch rates it's 27 kJ/mol (30%) off for Si, Ge and their compounds, and 44 (54%) too low for metals' oxides. It orders only 24 of 35 clear pairs of films rightly, and wrongly makes nitride faster than silica in dilute HF, and Ge slower than Si in H₂O₂."], "members": [{"member": "SiH₂(SiH₃)–SiH₃", "ωB97M-V": 107.2, "PBE0-D3(BJ)": 112.5, "r²SCAN-D4": 106.0, "LC-ωPBE-D3(BJ)": 120.9, "CCSD(T)": 122.0, "ωB97M-V in C-PCM": 117.6}, {"member": "Si(SiH₃)F₂–SiH₃", "ωB97M-V": 64.0, "PBE0-D3(BJ)": 74.4, "r²SCAN-D4": 60.0, "LC-ωPBE-D3(BJ)": 83.0, "CCSD(T)": 77.4, "ωB97M-V in C-PCM": 73.7}], "agreement": {"margin": 4.0, "all methods": {"on_each_member's_sign": {"agree": 2, "disagree": 0}, "on_each_pair's_order": {"agree": 1, "disagree": 0}}, "PBE0-D3(BJ) against ωB97M-V": {"on_each_member's_sign": {"agree": 2, "disagree": 0}, "on_each_pair's_order": {"agree": 1, "disagree": 0}, "mean_difference": 7.85, "mean_absolute_difference_as_percent_of_the_mean_size": 9.2, "mean_absolute_difference_in_changes_between_members_as_percent_of_their_mean_size": 11.8}, "r²SCAN-D4 against ωB97M-V": {"on_each_member's_sign": {"agree": 2, "disagree": 0}, "on_each_pair's_order": {"agree": 1, "disagree": 0}, "mean_difference": -2.6, "mean_absolute_difference_as_percent_of_the_mean_size": 3.0, "mean_absolute_difference_in_changes_between_members_as_percent_of_their_mean_size": 6.5}, "LC-ωPBE-D3(BJ) against ωB97M-V": {"on_each_member's_sign": {"agree": 2, "disagree": 0}, "on_each_pair's_order": {"agree": 1, "disagree": 0}, "mean_difference": 16.4, "mean_absolute_difference_as_percent_of_the_mean_size": 19.1, "mean_absolute_difference_in_changes_between_members_as_percent_of_their_mean_size": 12.3}, "CCSD(T) against ωB97M-V": {"on_each_member's_sign": {"agree": 2, "disagree": 0}, "on_each_pair's_order": {"agree": 1, "disagree": 0}, "mean_difference": 14.1, "mean_absolute_difference_as_percent_of_the_mean_size": 16.5, "mean_absolute_difference_in_changes_between_members_as_percent_of_their_mean_size": 3.2}, "ωB97M-V in C-PCM against ωB97M-V": {"on_each_member's_sign": {"agree": 2, "disagree": 0}, "on_each_pair's_order": {"agree": 1, "disagree": 0}, "mean_difference": 10.0, "mean_absolute_difference_as_percent_of_the_mean_size": 11.7, "mean_absolute_difference_in_changes_between_members_as_percent_of_their_mean_size": 1.6}}}, {"quantity": "the free energy of the whole reaction with the neutral reagent, between separate molecules with no explicit water at 25 °C, in kJ/mol", "methods_and_checks": ["Each cluster is a free molecule, whose name gives the bond that breaks after a dash, or as atoms 1 and 2 of its SMILES, and one step's rate isn't a film's etch rate. The functionals' values are def2-TZVPD single points by PySCF 2.15.1, in SMD water unless another continuum is named, on B3LYP-D4's structures, which a learned potential proposed, and with B3LYP-D4's vibrations. Any CCSD(T) is Psi4 1.11's DLPNO, with MP2's correction to the basis limit and ωB97M-V's solvation. The separate reactants are the cluster alone, and the etchant with its waters, each at 1 mol/L but for water, which is pure.", "Against eight measured equilibria, ωB97M-V's net reactions are 28 kJ/mol (109%) too favourable for the four in which HF replaces a borate's OH, and 6 (47%) off on average for the rest.", "Against the NBS tables (Wagman et al., J. Phys. Chem. Ref. Data 11, Suppl. 2, 1982), ωB97M-V in SMD hydrates a lone HF 14 kJ/mol (43%) too weakly, and a water 4 kJ/mol (16%) too strongly, which by itself makes the side with HF too high."], "members": [{"member": "SiH₂(SiH₃)–SiH₃", "ωB97M-V": -104.9, "PBE0-D3(BJ)": -81.4, "r²SCAN-D4": -97.3, "LC-ωPBE-D3(BJ)": -89.7, "CCSD(T)": -98.3, "ωB97M-V in C-PCM": -106.2}, {"member": "Si(SiH₃)F₂–SiH₃", "ωB97M-V": -158.3, "PBE0-D3(BJ)": -135.7, "r²SCAN-D4": -154.2, "LC-ωPBE-D3(BJ)": -142.3, "CCSD(T)": -155.2, "ωB97M-V in C-PCM": -159.9}], "agreement": {"margin": 4.0, "all methods": {"on_each_member's_sign": {"agree": 2, "disagree": 0}, "on_each_pair's_order": {"agree": 1, "disagree": 0}}, "PBE0-D3(BJ) against ωB97M-V": {"on_each_member's_sign": {"agree": 2, "disagree": 0}, "on_each_pair's_order": {"agree": 1, "disagree": 0}, "mean_difference": 23.1, "mean_absolute_difference_as_percent_of_the_mean_size": 17.5, "mean_absolute_difference_in_changes_between_members_as_percent_of_their_mean_size": 1.7}, "r²SCAN-D4 against ωB97M-V": {"on_each_member's_sign": {"agree": 2, "disagree": 0}, "on_each_pair's_order": {"agree": 1, "disagree": 0}, "mean_difference": 5.85, "mean_absolute_difference_as_percent_of_the_mean_size": 4.4, "mean_absolute_difference_in_changes_between_members_as_percent_of_their_mean_size": 6.6}, "LC-ωPBE-D3(BJ) against ωB97M-V": {"on_each_member's_sign": {"agree": 2, "disagree": 0}, "on_each_pair's_order": {"agree": 1, "disagree": 0}, "mean_difference": 15.6, "mean_absolute_difference_as_percent_of_the_mean_size": 11.9, "mean_absolute_difference_in_changes_between_members_as_percent_of_their_mean_size": 1.5}, "CCSD(T) against ωB97M-V": {"on_each_member's_sign": {"agree": 2, "disagree": 0}, "on_each_pair's_order": {"agree": 1, "disagree": 0}, "mean_difference": 4.85, "mean_absolute_difference_as_percent_of_the_mean_size": 3.7, "mean_absolute_difference_in_changes_between_members_as_percent_of_their_mean_size": 6.6}, "ωB97M-V in C-PCM against ωB97M-V": {"on_each_member's_sign": {"agree": 2, "disagree": 0}, "on_each_pair's_order": {"agree": 1, "disagree": 0}, "mean_difference": -1.45, "mean_absolute_difference_as_percent_of_the_mean_size": 1.1, "mean_absolute_difference_in_changes_between_members_as_percent_of_their_mean_size": 0.6}}}]}